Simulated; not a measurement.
{"formula": "Ni2MnGa", "space_group": "I4/mmm", "property": "surface energy and work function", "of": {"face": "(1 0 1)", "termination": "half a plane of Mn, with Ni at 0.83 Å beneath it as cut"}, "method": {"name": "r²SCAN on a slab", "program": "dft", "known_error": "In our r²SCAN tests on four faces of Fe and Ni, work functions were 0.25 to 1.0 eV too low, and Fe's mean surface energy matched measurement; other magnets' are untested."}, "notes": ["The slab was started in the crystal's magnetic order, and no other was tried at the face.", "The surface stress is rough: in our test on one face of a metal, it went from 0.8 to 1.9 N/m with the mesh and the thickness.", "The moments are sizes, for each element's outermost atoms, however deep those lie. Each is within a sphere whose radius is about 0.4 of its atom's shortest bond, so a change in that bond at the face changes the value by that alone.", "The cut leaves half of one plane on each side, and a face that ends in a whole plane can have very different values.", "The cut breaks 27.6 Ni–Mn (2.51 Å), 13.8 Mn–Ga (2.74 Å), 13.8 Ni–Ga (2.51 Å) and 13.8 Ni–Ni (2.74 Å) bonds per nm², for the two new faces together.", "The slab is bare and stoichiometric. A learned potential (PET-OMat) chose its cut and starting positions, from which r²SCAN relaxed it. A reconstruction may have been missed, and no other thickness was tried.", "The remaining notes are on the crystal's structure and ground state.", "r²SCAN can give a metal moments that are too large, or that the real one lacks, and can choose the wrong order."], "structure": {"cell": {"a": 3.88, "c": 6.371}, "sites": [["Ni", "4d", 0, 0.5, 0.25], ["Mn", "2a", 0, 0, 0], ["Ga", "2b", 0, 0, 0.5]], "relaxed_in": "r²SCAN", "starting_structure": "a calculated one from the Materials Project", "slab": {"atoms": 32, "thickness_A": 13.3, "surface_cell": {"a": 3.88, "b": 7.46, "gamma": 90.0}}}, "values": {"surface_energy_J_per_m2": 2.15, "work_function_eV": 3.82, "tensile_surface_stress_averaged_over_directions_N_per_m": 1.8, "outer_atoms_move_out_from_slab_middle_A": {"Mn": -0.08}, "moment_within_spheres_of_topmost_atoms_μB": {"Mn": 4.01, "Ni": 0.41}, "their_moment_within_spheres_in_the_crystal_μB": {"Mn": 3.62, "Ni": 0.59}}, "ground_state": {"method": "r²SCAN", "program": "dft", "energy_above_hull_meV_per_atom": 0, "magnetic_order": "ferromagnetic"}, "notes_on_the_results": {"notes": ["Another cut of this face gives 2.06 J/m², as the mean of its two sides."]}, "run_times": {"this_property": ["The learned potential PET-OMat, first guess at the structure, which DFT may not use (4 atoms): 9 s on 4 vCPUs (AMD EPYC).", "The learned potential PET-OMat, screening and relaxations of candidate slabs, 3 runs (at most 96 atoms): from 22 s (1 face) to 74 s (13 faces) on 16 vCPUs, summing to 2.0 min.", "r²SCAN relaxation in a fixed cell, 5 runs (spin-polarised, cell with vacuum, 4 steps): from 41 s (16 atoms, 100 k-points) to 77 s (32 atoms, 50 k-points) on 16 vCPUs (AMD EPYC), summing to 5.0 min.", "r²SCAN single point (24 atoms, 130 k-points, spin-polarised, cell with vacuum): 5 s on one H100 GPU.", "r²SCAN single point, 3 runs (4 atoms, spin-polarised): from 57 s (4,116 k-points) to 1.7 min (3,920 k-points) on 4 vCPUs, summing to 4.0 min.", "r²SCAN single point, 6 runs (spin-polarised): from 30 s (16 atoms, 196 k-points, cell with vacuum) to 2.0 min (32 atoms, 112 k-points, cell with vacuum) on 16 vCPUs (AMD EPYC), summing to 8.3 min.", "Together these used 4.3 vCPU-hours and 5 s of an H100.", "These runs were for 5 cuts of its faces together."]}}